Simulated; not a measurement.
{"formula": "LaAs2", "space_group": "P2_1/c", "property": "point defect", "of": {"defect": "Sn on As's site", "site": ["As", "4e", 0.284, 0.6228, 0.4506]}, "method": {"name": "DD-RSH-CAM supercell at one k-point, with the atoms held where r²SCAN+rVV10 left them after a search in PBEsol, and corrected for its size", "program": "VASP 6.6.1, with our DFT code for the band gap and the permittivities, our DFT code for the step to the valence-band top, and pydefect 0.10.1 for the correction", "known_error": "Four deep acceptors' levels were 0.4 to 1.2 eV deeper than measured. Any check of this hybrid's levels against measurement, here or in the notes, used r²SCAN's step from the supercell's highest filled level to the valence-band top. None was repeated with the hybrid's own step, which is used here. That step is calculated in our DFT code, and is taken to be the same in VASP."}, "notes": ["Only the nearest neighbours are listed, so longer bonds may be left out."], "caution": "Some of these results are doubtful; see the notes after them.", "values": {"host_band_gap_eV": 0.25, "stable_charges": [0, -1], "transition_levels": [{"charges": "0/-1", "above_valence_band_eV": 0.11, "below_conduction_band_eV": 0.14}]}, "structure": {"cell": {"a": 4.24, "b": 6.935, "c": 10.683, "beta": 106.6}, "sites": [["La", "4e", 0.0877, 0.1847, 0.361], ["As", "4e", 0.284, 0.6228, 0.4506], ["As", "4e", 0.4649, 0.15, 0.6704]], "relaxed_in": "r²SCAN+rVV10", "starting_structure": "a calculated one from the Materials Project"}, "ground_state": {"method": "r²SCAN+rVV10", "program": "our DFT code", "energy_above_hull_meV_per_atom": 0, "magnetic_order": "none"}, "notes_on_the_results": {"notes": ["Charges from +1 to −1 were calculated, in a supercell of 48 atoms whose images lie 11.0 Å apart. There, at one mean-value k-point, away from Γ, VASP relaxed ten defect structures with PBEsol, and then, with r²SCAN+rVV10, the best at each charge that the defect held. A relaxation stops, often at its first step in the second functional, once it is predicted to gain under 4 meV more in the first or 8 meV in the second, and that gain is counted. One that runs out of steps may have up to 50 meV left. The size correction (after Kumagai and Oba) uses a static permittivity of 19 to 27 by axis. Of two sites it is on the one that is lowest at a charge of −1, by 0.45 eV in PBEsol. Its other charges were started only there, and on another site its levels may differ.", "VASP then ran DD-RSH-CAM on three of the defect's structures and on the perfect cell, with the atoms held. Those are the states that were stable in r²SCAN or might become so, and the hybrid hasn't tested any other charge. The valence-band top is the perfect cell's highest level, moved by DD-RSH-CAM's own step from its k-point to the true top, and the gap of 0.3 eV is DD-RSH-CAM's by our DFT code. The step from the perfect cell's highest filled level to the valence-band top is 0.55 eV, by two DD-RSH-CAM runs in our DFT code on r²SCAN+rVV10's structures: the perfect supercell at its one k-point, and the crystal's own cell on a k-mesh. Having only one k-point shifts that level, usually downwards through the exact exchange, and counting the step from it cancels that error. DD-RSH-CAM's share of exact exchange falls from 100% at short range to 6% at long range, which is the inverse of the crystal's electronic permittivity, and is half way between at 0.4 Å.", "As the Fermi level rises through the gap, the defect's charge goes from 0 to −1. (0/−1) lies 0.11 eV above the valence-band top and 0.14 eV below the conduction-band bottom. No positive state was found to be stable in the gap (though the crossing (+1/0) lies only 0.12 eV inside the valence band).", "Counting from the valence-band top, the study from r²SCAN+rVV10's energies, in HSE06's gap of 0.4 eV, has (0/−1) at 0.16 eV. That puts (0/−1) 0.24 eV below HSE06's conduction-band bottom.", "At a charge of −1, it has 3 As at 2.67 to 3.20 Å and 3 La at 3.19 to 3.25 Å, where As had 3 As at 2.46 to 3.36 Å and 3 La at 3.18 to 3.28 Å. At a charge of 0, with one unpaired electron and 32% of the atoms' spin on one Sn, it has 2 As at 2.63 to 2.70 Å and 1 La at 3.19 Å, where As had 2 As at 2.46 to 2.50 Å and 1 La at 3.22 Å.", "Much of the conduction-band bottom lies on La, whose 4f levels r²SCAN+rVV10 misplaces, so the defect's levels are less sure than usual.", "The remaining notes are on the crystal's structure and ground state.", "In r²SCAN+rVV10, a gap as narrow as this crystal's is often half the real one, or less."]}, "run_times": {"this_property": ["Our DFT code, r²SCAN DFPT permittivity and Born charges with their ground state (12 atoms, 72 k-points, further k-points of its own for the field's response): 2.2 min on 16 vCPUs (AMD EPYC).", "Our DFT code, RPA@r²SCAN dielectric matrix at one q-point with its ground state (12 atoms, 2 k-points, 1,256 empty bands, 150 eV screening cutoff): 40 s on 16 vCPUs (Intel Xeon).", "Our DFT code, DD-RSH-CAM single point (12 atoms, 48 k-points): 4.4 min on 16 vCPUs (Intel Xeon).", "Our DFT code, DD-RSH-CAM's screened stand-in single point with band energies (12 atoms, 48 k-points, bands at 7 k-points): 6.2 min on 16 vCPUs (Intel Xeon).", "Our DFT code, r²SCAN single point, 2 runs (12 atoms): 11 s (36 k-points) and 24 s (126 k-points) on 4 vCPUs (AMD EPYC).", "Our DFT code, r²SCAN single point with band energies, 2 runs (12 atoms, 72 k-points): 12 s (bands at 47 k-points) and 20 s (bands at 157 k-points) on 16 vCPUs (AMD EPYC).", "Our DFT code, r²SCAN single point with band energies (12 atoms, 72 k-points, bands at 10 k-points): 15 s on 4 vCPUs (AMD EPYC).", "Our DFT code, HSE06 single point with band energies (12 atoms, 48 k-points, bands at 7 k-points): 5.4 min on 16 vCPUs (Intel Xeon).", "Our DFT code, r²SCAN single point with band energies (12 atoms, 72 k-points, bands at 4 k-points): 26 s on 4 vCPUs (Intel Xeon).", "Our DFT code, r²SCAN DFPT Γ-point phonons, permittivity and Born charges with their ground state (12 atoms, 72 k-points, further k-points of its own for the field's response): 2.4 min on 16 vCPUs (Intel Xeon).", "pydefect, finite-size charge corrections, 11 runs: 2 s each on 4 vCPUs (AMD EPYC), summing to 22 s.", "Our DFT code, DD-RSH-CAM single point of the perfect supercell for the step to the valence-band top (48 atoms, 1 k-point): 33 s on 16 vCPUs (Intel Xeon).", "Our DFT code, DD-RSH-CAM single point with band edges for the step to the valence-band top (12 atoms, 72 k-points): 68 s on 16 vCPUs (Intel Xeon).", "Its runs, timed or not, include those on the perfect crystal, and the semilocal search for the defect's structures."]}}